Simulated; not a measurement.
{"material": "amorphous SiO₂/largely crystalline HfO₂ with an oxide layer of 75% Li and 25% Eu", "family": "dipole layers between amorphous silica and largely crystalline hafnia", "design": {"dopant": "Li", "codopant": "Eu", "share": 25}, "added_cations_1e14_per_cm2": {"Eu": 1.81, "Li": 5.44}, "method": "Learned potentials made this structure. NEP89 quenched the two films, and PET-MAD relaxed them, and then, with every mass set to 25 u, melted the middle of the stack at 5000 K, held it at 3200 K for 4.5 ps, cooled it to 1400 K in 9 ps and then to 100 K, and relaxed it. r²SCAN in VASP at 420 eV (PAW, Γ point, dipole correction) then relaxed it for up to 12 steps, towards 0.12 eV/Å. Atoms tagged 0 stayed where the potentials put them, and those tagged 2 moved as one body. A threshold shift is the vacuum step of a blank, which is the same stack with a layer of HfO₂, less this stack's. The learned potential is poor for open 4f shells, so it melted Y in place of Eu, and only the DFT relaxation tells the two apart. There Eu is trivalent, with its 4f electrons held in the core, so their levels are left out of the gap. Our DFT code has no PAW file of Eu, Gd or Yb with 4f in the core, so VASP calculated these cells. The undoped ones are our DFT code's.", "check_against_measurements": "This method missed its check: for six elements, differences between mean shifts were 0.32 V off, where 0.25 was allowed and predicting no change gives 0.44. That supports a large change's direction, and not its size. The other quantities are unchecked. No measured shift was compared for Eu. No measured shift was compared for Li.", "limits": "There is no silicon channel, gate metal or fixed charge, and the layer was put at the interface by hand. The potentials have no explicit long-range electrostatics. PET-MAD's energies favour large dipoles more than r²SCAN's do, so it probably exaggerates differences between layers. The slab's free faces can set its gap. The melt's height is fixed by an assumed volume for each oxide, which the added thickness mostly repeats.", "note": "This is one small glass. Its step scatters from glass to glass by 0.6 to 1.2 V, depending on the layer, so only the mean of many is a prediction. A state's shares are of its weight inside VASP's PAW spheres, and another division would give other shares.", "zero_of_the_shifts": "The blank only adds HfO₂ to HfO₂, which should shift nothing, yet its vacuum step lies 0.26 ± 0.05 V from that of the stack with no layer, for an unknown cause. So the zero of these shifts is unsure by about that much, and those from the blank were mostly more negative than the measured ones.", "threshold_shift_of_all_cells_V": {"mean": -0.708, "standard_error": 0.075, "cells": 128, "mean_from_the_stack_with_no_layer": -0.443}, "r2SCAN": {"vacuum_step_hafnia_less_silica_eV": -0.116, "slab_gap_eV": 4.203, "highest_filled_state_shares": {"Si": 0.0, "O": 0.92, "Hf": 0.06, "Li": 0.01, "Eu": 0.02}, "lowest_empty_state_shares": {"Si": 0.35, "O": 0.47, "Hf": 0.1, "Li": 0.02, "Eu": 0.06}, "threshold_shift_V": -1.412, "largest_force_left_eV_per_angstrom": 0.083, "dopants": {"Eu": {"effective_coordination_number": 4.59, "oxygen_bond_angstrom": 2.27, "share_of_its_oxygens_on_Si": 0.7, "share_of_its_oxygens_on_Hf": 0.5}, "Li": {"effective_coordination_number": 3.01, "oxygen_bond_angstrom": 1.984, "share_of_its_oxygens_on_Si": 0.56, "share_of_its_oxygens_on_Hf": 0.61}}, "Si_O_Si_bridges": 40, "oxygens_on_one_Si": 16, "O_O_bonds": 0}, "structure_from_the_learned_potentials": {"cell_angstrom": [10.5, 10.5, 28.0], "elements": "Si O O O O O O O O O Si O Si O O Si Si Si O O O O Si O O O O O Si O O Si O O O Si Si O O O O O O O O Si O Si O O Si Si Si O Si Si Si Si O O Si O O Si O O O Si O O Si O O O Hf Hf Hf O O Hf Hf O O O O Hf O O O Hf O O Hf O O O Hf O O Hf Hf Hf O Hf O O O O Hf O Hf O O O Hf Hf O O O O Hf O Hf O Hf O O O O Hf O O O O O O O Hf O O O O Hf Hf Li Li Eu O O Li Eu O O O Li O Li Li", "tags": "10111111100010110000100100100100111111000100100010111111100011001100011121121111111122221112121212122121122122222111212221212212122211211121122211111111111111", "positions_angstrom": [[7.568, 5.412, 14.225], [1.604, 3.578, 8.68], [9.022, 1.71, 9.496], [9.904, 4.182, 9.985], [7.758, 5.917, 12.568], [8.114, 9.846, 10.045], [7.049, 0.559, 12.305], [5.643, 4.496, 10.395], [5.529, 9.669, 10.657], [5.848, 6.997, 9.043], [1.526, 3.075, 7.147], [8.261, 9.441, 5.416], [10.356, 0.303, 14.539], [1.726, 1.472, 7.082], [9.8, 7.514, 11.901], [0.732, 7.808, 11.288], [8.939, 3.014, 6.062], [4.393, 4.19, 7.089], [9.164, 0.213, 7.539], [5.529, 4.785, 6.03], [3.349, 0.676, 10.356], [5.599, 0.946, 6.244], [9.341, 0.075, 5.921], [4.075, 2.796, 15.394], [7.541, 5.536, 7.6], [2.897, 3.779, 6.483], [3.666, 5.232, 12.81], [0.413, 10.182, 5.659], [8.28, 0.438, 8.859], [1.903, 7.268, 12.245], [4.138, 5.215, 8.322], [7.196, 8.347, 6.048], [3.952, 6.51, 10.675], [7.313, 8.381, 12.022], [0.62, 2.316, 10.855], [9.461, 2.718, 10.624], [1.694, 8.779, 9.346], [7.284, 3.833, 14.09], [1.435, 9.415, 7.899], [3.192, 10.084, 6.011], [8.231, 4.339, 5.358], [8.537, 2.929, 11.858], [5.116, 2.912, 7.785], [6.744, 0.899, 8.574], [8.209, 6.781, 9.969], [7.1, 5.345, 6.04], [7.702, 2.66, 7.086], [7.386, 6.855, 8.544], [3.23, 8.656, 9.731], [7.171, 6.848, 5.36], [0.976, 3.804, 10.127], [4.95, 5.742, 9.661], [2.614, 4.044, 12.59], [10.235, 1.825, 15.234], [4.219, 9.942, 9.801], [8.247, 7.121, 11.577], [7.008, 9.834, 11.302], [1.708, 10.411, 6.643], [7.702, 8.119, 7.577], [9.097, 1.572, 5.27], [3.495, 6.734, 12.193], [1.947, 3.813, 14.056], [4.488, 10.1, 8.24], [6.295, 1.896, 7.383], [0.923, 7.375, 9.695], [3.194, 2.604, 12.134], [5.653, 8.899, 6.066], [4.717, 10.113, 6.631], [10.487, 3.394, 6.573], [1.744, 4.595, 11.285], [2.918, 3.94, 15.4], [4.218, 7.775, 13.15], [4.719, 5.954, 22.73], [1.273, 5.902, 19.122], [5.075, 6.028, 16.578], [6.158, 9.457, 21.203], [1.977, 0.822, 11.9], [1.06, 0.665, 17.324], [3.595, 7.984, 16.748], [7.645, 0.854, 18.636], [2.49, 7.583, 18.509], [6.324, 6.239, 14.887], [8.778, 10.418, 14.608], [8.596, 6.207, 18.453], [2.278, 5.956, 22.678], [0.908, 2.456, 21.198], [9.97, 9.456, 22.729], [5.043, 0.707, 20.912], [3.751, 5.868, 18.368], [5.157, 2.345, 17.268], [8.987, 2.142, 18.116], [10.292, 7.706, 20.915], [5.086, 9.412, 17.353], [5.044, 7.705, 20.916], [3.471, 5.438, 15.54], [10.294, 4.207, 20.914], [0.051, 9.351, 17.272], [2.278, 2.456, 22.671], [6.411, 9.56, 19.06], [8.824, 4.204, 22.307], [6.161, 2.456, 21.208], [0.13, 2.534, 17.121], [9.97, 5.955, 22.729], [7.833, 8.026, 18.529], [5.391, 9.225, 15.31], [5.043, 4.204, 20.915], [2.319, 0.703, 20.716], [1.969, 3.678, 16.715], [0.909, 5.957, 21.203], [2.278, 9.459, 22.676], [3.571, 4.203, 22.304], [7.528, 2.458, 22.686], [7.571, 4.201, 20.722], [3.899, 0.573, 17.024], [2.475, 4.278, 18.666], [9.73, 6.244, 16.774], [7.571, 0.711, 20.723], [1.149, 2.588, 19.056], [7.57, 7.705, 20.722], [4.718, 9.455, 22.727], [3.572, 0.704, 22.301], [9.005, 9.763, 18.59], [6.158, 5.954, 21.205], [5.698, 4.264, 17.083], [3.572, 7.704, 22.305], [7.528, 9.459, 22.676], [3.017, 0.158, 13.362], [2.321, 4.207, 20.717], [1.16, 9.288, 19.011], [8.823, 7.705, 22.306], [9.972, 2.454, 22.727], [10.292, 0.705, 20.912], [8.929, 5.814, 15.004], [6.515, 0.702, 16.938], [4.719, 2.453, 22.73], [3.667, 2.547, 18.617], [1.069, 9.451, 10.818], [2.593, 0.665, 18.607], [7.528, 5.957, 22.678], [3.651, 9.355, 18.879], [0.885, 7.493, 17.093], [2.321, 7.705, 20.721], [0.908, 9.456, 21.202], [8.824, 0.705, 22.306], [5.91, 7.879, 13.922], [3.961, 1.69, 13.892], [3.269, 8.975, 14.715], [0.782, 9.668, 15.254], [8.85, 8.192, 16.716], [7.382, 9.626, 15.469], [8.128, 1.874, 13.686], [6.266, 2.28, 19.067], [10.009, 4.389, 17.253], [6.151, 7.529, 17.565], [8.72, 4.263, 18.912], [0.263, 0.646, 12.995], [4.571, 2.862, 10.538], [7.038, 4.293, 11.694]]}, "structure_after_r2SCAN": {"cell_angstrom": [10.5, 10.5, 28.0], "elements": "Si O O O O O O O O O Si O Si O O Si Si Si O O O O Si O O O O O Si O O Si O O O Si Si O O O O O O O O Si O Si O O Si Si Si O Si Si Si Si O O Si O O Si O O O Si O O Si O O O Hf Hf Hf O O Hf Hf O O O O Hf O O O Hf O O Hf O O O Hf O O Hf Hf Hf O Hf O O O O Hf O Hf O O O Hf Hf O O O O Hf O Hf O Hf O O O O Hf O O O O O O O Hf O O O O Hf Hf Li Li Eu O O Li Eu O O O Li O Li Li", "tags": "10111111100010110000100100100100111111000100100010111111100011001100011121121111111122221112121212122121122122222111212221212212122211211121122211111111111111", "positions_angstrom": [[7.511, 5.436, 14.13], [1.604, 3.578, 8.68], [9.018, 1.715, 9.488], [9.845, 4.195, 9.944], [7.725, 5.923, 12.488], [8.097, 9.846, 10.04], [6.945, 0.584, 12.25], [5.662, 4.503, 10.376], [5.493, 9.63, 10.632], [5.848, 6.997, 9.043], [1.526, 3.075, 7.147], [8.261, 9.441, 5.416], [10.315, 0.225, 14.345], [1.726, 1.472, 7.082], [9.782, 7.542, 11.907], [0.706, 7.826, 11.277], [8.939, 3.014, 6.062], [4.393, 4.19, 7.089], [9.164, 0.213, 7.539], [5.529, 4.785, 6.03], [3.291, 0.65, 10.269], [5.599, 0.946, 6.244], [9.341, 0.075, 5.921], [4.081, 2.766, 15.2], [7.541, 5.536, 7.6], [2.897, 3.779, 6.483], [3.65, 5.248, 12.738], [0.413, 10.182, 5.659], [8.28, 0.438, 8.859], [1.896, 7.299, 12.223], [4.138, 5.215, 8.322], [7.196, 8.347, 6.048], [3.886, 6.479, 10.594], [7.292, 8.392, 11.997], [0.595, 2.369, 10.839], [9.427, 2.733, 10.62], [1.679, 8.76, 9.334], [7.143, 3.877, 13.968], [1.435, 9.415, 7.899], [3.192, 10.084, 6.011], [8.231, 4.339, 5.358], [8.509, 2.921, 11.86], [5.116, 2.912, 7.785], [6.744, 0.899, 8.574], [8.232, 6.814, 9.942], [7.1, 5.345, 6.04], [7.702, 2.66, 7.086], [7.386, 6.855, 8.544], [3.217, 8.619, 9.696], [7.171, 6.848, 5.36], [0.923, 3.849, 10.092], [4.953, 5.738, 9.647], [2.603, 4.069, 12.469], [10.125, 1.724, 15.094], [4.189, 9.912, 9.782], [8.238, 7.142, 11.55], [6.964, 9.836, 11.274], [1.708, 10.411, 6.643], [7.702, 8.119, 7.577], [9.097, 1.572, 5.27], [3.479, 6.742, 12.115], [1.918, 3.77, 13.906], [4.488, 10.1, 8.24], [6.295, 1.896, 7.383], [0.89, 7.367, 9.688], [3.196, 2.654, 11.954], [5.653, 8.899, 6.066], [4.717, 10.113, 6.631], [10.487, 3.394, 6.573], [1.687, 4.669, 11.227], [2.911, 3.892, 15.238], [4.263, 7.806, 12.984], [4.723, 5.92, 22.474], [1.259, 5.863, 18.86], [5.042, 6.016, 16.431], [6.162, 9.423, 20.948], [1.961, 0.875, 11.798], [1.088, 0.621, 17.099], [3.641, 7.915, 16.594], [7.662, 0.837, 18.396], [2.477, 7.552, 18.302], [6.285, 6.293, 14.77], [8.77, 10.261, 14.397], [8.652, 6.186, 18.259], [2.281, 5.922, 22.423], [0.911, 2.422, 20.942], [9.974, 9.422, 22.474], [5.047, 0.673, 20.656], [3.744, 5.84, 18.191], [5.185, 2.326, 17.067], [9.021, 2.142, 17.992], [10.296, 7.672, 20.66], [5.084, 9.365, 17.185], [5.048, 7.671, 20.661], [3.442, 5.396, 15.402], [10.297, 4.173, 20.658], [0.056, 9.32, 17.055], [2.281, 2.422, 22.416], [6.433, 9.557, 18.803], [8.828, 4.17, 22.051], [6.165, 2.422, 20.953], [0.13, 2.486, 16.948], [9.974, 5.921, 22.474], [7.855, 7.986, 18.312], [5.405, 9.213, 15.169], [5.047, 4.17, 20.66], [2.323, 0.669, 20.461], [1.961, 3.595, 16.533], [0.912, 5.922, 20.948], [2.281, 9.425, 22.421], [3.575, 4.169, 22.049], [7.532, 2.424, 22.43], [7.575, 4.167, 20.467], [3.948, 0.544, 16.84], [2.497, 4.249, 18.447], [9.775, 6.21, 16.604], [7.575, 0.677, 20.467], [1.167, 2.542, 18.822], [7.574, 7.671, 20.466], [4.722, 9.421, 22.472], [3.575, 0.67, 22.046], [9.001, 9.748, 18.331], [6.162, 5.92, 20.95], [5.676, 4.253, 16.914], [3.576, 7.67, 22.05], [7.532, 9.425, 22.421], [3.039, 0.222, 13.212], [2.325, 4.173, 20.462], [1.146, 9.24, 18.777], [8.826, 7.671, 22.05], [9.976, 2.42, 22.471], [10.296, 0.671, 20.656], [8.897, 5.787, 14.873], [6.592, 0.777, 16.657], [4.723, 2.419, 22.475], [3.674, 2.529, 18.392], [1.056, 9.454, 10.78], [2.609, 0.662, 18.381], [7.532, 5.923, 22.423], [3.635, 9.336, 18.665], [0.923, 7.489, 16.847], [2.324, 7.671, 20.466], [0.912, 9.422, 20.946], [8.828, 0.671, 22.051], [5.932, 7.925, 13.772], [4.071, 1.699, 13.671], [3.228, 8.978, 14.563], [0.79, 9.626, 15.048], [8.871, 8.131, 16.512], [7.411, 9.482, 15.322], [8.012, 1.858, 13.727], [6.268, 2.235, 18.835], [10.02, 4.336, 16.982], [6.157, 7.474, 17.414], [8.722, 4.216, 18.692], [0.263, 0.606, 12.835], [4.576, 2.87, 10.466], [6.99, 4.249, 11.754]]}, "run_times": ["melt and quench of 2 cells with the learned potential PET-MAD, 64 runs (158 atoms): 2,385 to 8,023 s each on 4 vCPUs (AMD EPYC, Intel Xeon).", "r²SCAN relaxation in VASP, 128 runs (158 atoms): 841 to 3,343 s each on 16 vCPUs (AMD EPYC, Intel Xeon).", "HSE06 single point in VASP, 4 runs (158 atoms): 1,158 to 1,667 s each on 16 vCPUs (AMD EPYC, Intel Xeon)."]}